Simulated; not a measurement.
{"formula": "MgRhZn4", "space_group": "F-43m", "property": "Bader charges", "method": {"name": "r²SCAN, with Bader's analysis of the density", "program": "our DFT code", "known_error": "In our tests on over 100 crystals, our DFT code's and VASP's mean charges of an element differed by 0.01 e in the median, and by about 0.3 e at most, in perchlorates, where our DFT code's match a calculation with all the electrons."}, "notes": ["A Bader charge is not an oxidation state: in a salt it's usually smaller, and in an alloy it also counts how the atoms share the space.", "Our own script averages the atoms' charges, and gives any maximum of the density on a bond between two like atoms of a non-metal or metalloid to those atoms.", "Electrons between the atoms, as in an electride, count as an atom's unless the density has a maximum there."], "values": {"mean_charges_e": {"Mg": 1.62, "Rh": -0.99, "Zn": -0.16}, "mean_basin_volumes_Å3": {"Mg": 5.7, "Rh": 22.3, "Zn": 14.3}}, "structure": {"cell": {"a": 6.982}, "sites": [["Mg", "4a", 0, 0, 0], ["Rh", "4c", 0.25, 0.25, 0.25], ["Zn", "16e", 0.6245, 0.6245, 0.6245]], "relaxed_in": "r²SCAN", "starting_structure": "a calculated one from the Alexandria database"}, "ground_state": {"method": "r²SCAN", "program": "our DFT code", "energy_above_hull_meV_per_atom": 66, "magnetic_order": "none"}, "run_times": {"this_property": ["Our DFT code, r²SCAN single point with Bader charges (6 atoms, 1,024 k-points): 18 s on 4 vCPUs (Intel Xeon)."]}}